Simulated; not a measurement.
{"formula": "Sr2MnZrO6", "space_group": "Fm-3m", "property": "surface energy and band edges", "of": {"face": "(1 1 0)", "termination": "2 O, with Sr2MnZrO2 at 1.46 Å beneath it as cut"}, "method": {"name": "r²SCAN+U (U = 1.7 eV on Mn) on a slab, with HSE06 for the band edges that are marked so", "program": "dft"}, "notes": ["The cut isn't flat, but goes round some atoms.", "The cut breaks 27.1 Sr–O (2.80 Å) and 9.0 Mn–O (1.90 Å) bonds per nm², for the two new faces together.", "With a U, the d or f electrons at a face may have several states, and no other was sought.", "The slab is bare and stoichiometric. A learned potential (PET-OMat) chose its cut and starting positions, from which r²SCAN+U relaxed it, with its middle held.", "The remaining notes are on the crystal's structure and ground state.", "In our tests on oxides, the gap in r²SCAN with a U missed measured ones by 0.5 eV on average, and was about as often too wide as too narrow.", "r²SCAN+U can choose the wrong magnetic order, or give one to a crystal that really has none."], "caution": "Some of these results are doubtful; see the notes after them.", "values": {"surface_energy_J_per_m2": null, "ionisation_energy_eV": null, "electron_affinity_eV": null}, "structure": {"cell": {"a": 7.918}, "sites": [["Sr", "8c", 0.25, 0.25, 0.25], ["Mn", "4a", 0, 0, 0], ["Zr", "4b", 0.5, 0.5, 0.5], ["O", "24e", 0.2394, 0, 0]], "relaxed_in": "r²SCAN+U (U = 1.7 eV on Mn)", "starting_structure": "a calculated one from the Materials Project", "slab": {"atoms": 60, "thickness_A": 16.8, "surface_cell": {"a": 5.6, "b": 7.92, "gamma": 90.0}}}, "ground_state": {"method": "r²SCAN+U", "program": "dft", "energy_above_hull_meV_per_atom": 0, "magnetic_order": "antiferromagnetic"}, "notes_on_the_results": {"notes": ["The slab, or the cell that it's set against, may not have kept the crystal's state of spins and orbitals, since the slab has under a quarter of that cell's gap. So its figures are unreliable, and none is given as a value.", "The remaining notes are on the crystal's structure and ground state.", "In rougher runs, whose k-points may differ, another magnetic order lies only 0.7 meV per Mn above the one that is given, and has a gap in r²SCAN+U that is about 0.5 eV wider."], "on_the_method": {"known_error": "None applies, since it gives no value."}}, "run_times": {"this_property": ["The learned potential PET-OMat, first guess at the structure, which DFT may not use (20 atoms): 11 s on 4 vCPUs (AMD EPYC).", "The learned potential PET-OMat, screening and relaxations of candidate slabs, 5 runs: from 7 s (at most 96 atoms) to 6.4 min (at most 200 atoms, 1 face) on 16 vCPUs (AMD EPYC), summing to 20 min.", "r²SCAN+U single point, 13 runs (spin-polarised): from 15 s (40 atoms, 9 k-points, cell with vacuum) to 14 min (160 atoms, 6 k-points, cell with vacuum) on 16 vCPUs, summing to 40 min.", "r²SCAN+U single point, 4 runs (spin-polarised): from 51 s (40 atoms, 9 k-points, cell with vacuum) to 2.5 min (40 atoms, 16 k-points, cell with vacuum) on 4 vCPUs, summing to 5.4 min.", "r²SCAN+U single point (100 atoms, 6 k-points, spin-polarised, cell with vacuum): 7 s on one H100 GPU.", "r²SCAN+U relaxation in a fixed cell (40 atoms, 9 k-points, spin-polarised, cell with vacuum, 5 steps): 1.9 min on 4 vCPUs (Intel Xeon Platinum 8488C).", "r²SCAN+U relaxation in a fixed cell, 6 runs (spin-polarised, cell with vacuum): from 24 s (60 atoms, 9 k-points, 6 steps) to 13 min (160 atoms, 4 k-points, 9 steps) on 16 vCPUs, summing to 25 min.", "r²SCAN+U relaxation in a fixed cell (100 atoms, 4 k-points, spin-polarised, cell with vacuum, 7 steps): 9 s on one H100 GPU.", "r²SCAN+U single point with band energies, 4 runs (spin-polarised, cell with vacuum): from 68 s (60 atoms, 16 k-points, bands at 17 k-points) to 18 min (160 atoms, 6 k-points, bands at 14 k-points) on 16 vCPUs, summing to 34 min.", "r²SCAN+U single point with band energies (20 atoms, 32 k-points, bands at 1 k-point, spin-polarised): 21 s on 4 vCPUs (Intel Xeon).", "HSE06 single point, 5 runs (spin-polarised): from 27 s (20 atoms, 32 k-points) to 14 min (100 atoms, 4 k-points, cell with vacuum) on 16 vCPUs, summing to 35 min.", "Together these used 42 vCPU-hours and 16 s of an H100.", "These runs were for 4 cuts of its faces together."]}}